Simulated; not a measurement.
{"formula": "Li2AuSn2", "space_group": "I4_1/amd", "property": "Mössbauer parameters", "of": {"nucleus": "197Au"}, "method": {"name": "r²SCAN", "program": "dft", "known_error": "Those of linear gold(I) were 11 to 38% too small, and those of square-planar gold(III) up to 1.9 mm/s off, most of all where the measured one is near zero."}, "notes": ["Spin–orbit coupling is left out, which can move the gradients at and beside Au and Sn. In our tests it moved some heavy elements' by next to nothing, and Bi's in Bi₂Se₃ by over half.", "The line was fitted to shifts from −1.47 to +2.45 mm/s, so one outside that range may be further off."], "values": {"sites": {"Au": {"isomer_shift_mm_per_s": null, "quadrupole_splitting_mm_per_s": 0.06, "Vzz_1e21_V_per_m2": 0.54, "asymmetry": 0, "Vzz_axis": "along c"}}}, "structure": {"origin_choice": 2, "cell": {"a": 4.582, "c": 19.755}, "sites": [["Li", "8e", 0, 0.25, 0.0511], ["Au", "4a", 0, 0.75, 0.125], ["Sn", "8e", 0, 0.25, 0.202]], "relaxed_in": "r²SCAN", "starting_structure": "a calculated one from the Materials Project"}, "ground_state": {"method": "r²SCAN", "program": "dft", "energy_above_hull_meV_per_atom": 0, "magnetic_order": "none"}, "notes_on_the_results": {"notes": ["The parameters are for atoms at rest. Velocities are for the γ ray of 77.3 keV. The splitting has the sign of eQVzz, for the ground level's tabulated quadrupole moment Q of +547 mb (Stone, IAEA, INDC(NDS)-0833, 2021).", "At Au the isomer shift comes out as +3.40 mm/s.", "At Au, a coarser mesh of k-points changes the quadrupole splitting by 0.01 mm/s.", "By Löwdin's projections in the DFT code, Au's d orbitals hold 9.70 electrons, and dxy + dx²−y² − (dxz + dyz)/2 − dz² is −0.01, with z along the axis of Vzz. These counts move charge from anions to cations, so they compare only between sites with like neighbours, and to about 0.03 electron. A positive imbalance makes Vzz more positive, but uneven p orbitals, which aren't counted, often outweigh it.", "The isomer shift is against a source in Pt, from the density at the nucleus by a straight line that is fitted to the measured shifts of 12 sites. It misses those by nearly a fifth of their range, so the shift isn't given as a value."]}, "run_times": {"this_property": ["r²SCAN single point with electric field gradients (10 atoms, 1,944 k-points): 2.2 min on 4 vCPUs (Intel Xeon).", "r²SCAN single point with electric field gradients on a coarser k-mesh as a check (10 atoms, 1,125 k-points): 60 s on 4 vCPUs (Intel Xeon).", "r²SCAN single point (10 atoms, 512 k-points): 23 s on 4 vCPUs (AMD EPYC).", "Together these used 14 vCPU-minutes."]}}